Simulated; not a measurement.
{"formula": "ScFe3Si2", "space_group": "P6/mmm", "property": "orbital make-up of the electronic states", "method": {"name": "r²SCAN, with Löwdin's projections of the states", "program": "our DFT code", "known_error": "In our tests on 61 crystals, our DFT code and VASP agreed within 0.05 eV on a centre and 1 point on a share nine times in ten, but another choice of orbitals often changes a share by 10 to 60% of itself, and typically moves a centre by 0.1 eV, or by 0.3 for an early metal's d and 0.7 for a metal's p."}, "notes": ["Our DFT code projects the states on free atoms' orbitals, made orthogonal by Löwdin's method, and our own script averages over energy, so counts and shares are approximate.", "A shell's centre is the mean energy of the middle 80% of its filled states, over all its element's atoms, and its marks are the means around their 10% and 90% points. Its count includes its share of the bonds, so a formally empty shell has one too.", "Energies are from the Fermi level, and states are counted down to −12 eV, or −17 for Sc 3d and Si 3p. A shell may have gaps between its marks, so its centre is a mean and needn't be a level. Weight in a distant band can pull a mark far out, and the centre too.", "Densities of states are of both spins, and are converged to about 5%, except beside narrow peaks and in dips. Those at the Fermi level are averaged over about 0.1 eV, so beside a steep edge they take in its tail.", "The rest of the states lies in shells that aren't named, such as most elements' outer s, or in no orbital, as between the atoms. Most metals' empty p shells aren't projected on, so their neighbours' counts and shares take in part of that weight.", "The d shell of Sc is wide enough to take in part of the neighbours' states, so its weight in the filled states and at the Fermi level can be too high.", "The remaining notes are on the crystal's structure and ground state.", "r²SCAN puts the magnetic metals Cr, Fe and Co too low in energy beside many of their compounds, so one that has been made can seem unstable, most of all where that element is among its competing phases.", "r²SCAN can give a metal moments that are too large, or that the real one lacks, and can choose the wrong order."], "values": {"filled_shells": {"Sc 3d": {"electrons_per_atom": 1.9, "centre_eV": -2.05, "lower_mark_eV": -6.5, "upper_mark_eV": -0.4}, "Fe 3d": {"electrons_per_atom": 6.9, "centre_eV": -2.62, "lower_mark_eV": -4.7, "upper_mark_eV": -0.9}, "Si 3p": {"electrons_per_atom": 3.1, "centre_eV": -4.18, "lower_mark_eV": -7.4, "upper_mark_eV": -1.3}}, "states_at_the_fermi_level_per_eV_per_atom": 0.17, "mean_states_per_eV_per_atom_in_ranges_from_the_fermi_level": {"−1.5 to 0 eV": 0.75, "−0.3 to 0 eV": 0.31, "0 to 0.3 eV": 0.28, "0 to 1.5 eV": 0.76}, "shares_at_the_fermi_level_percent": {"Fe 3d": 61, "Sc 3d": 17, "Si 3p": 12, "the rest": 9}, "states_at_the_fermi_level_per_eV_per_atom_of_its_element": {"Sc 3d": 0.18, "Fe 3d": 0.21, "Si 3p": 0.063}}, "structure": {"cell": {"a": 4.954, "c": 3.79}, "sites": [["Sc", "1a", 0, 0, 0], ["Fe", "3g", 0.5, 0, 0.5], ["Si", "2c", "1/3", "2/3", 0]], "relaxed_in": "r²SCAN", "starting_structure": "a calculated one from the Alexandria database"}, "ground_state": {"method": "r²SCAN", "program": "our DFT code", "energy_above_hull_meV_per_atom": 5, "magnetic_order": "antiferromagnetic"}, "notes_on_the_results": {"notes": ["Within 1.5 eV of the Fermi level the density of states, per eV and atom and averaged over about 0.1 eV, is highest (1.57) at +1.20 eV. It stays above half of that from +0.93 to +1.43 eV. Within 1.5 eV of the Fermi level it is lowest (0.16) at +0.05 eV."]}, "run_times": {"this_property": ["Our DFT code, r²SCAN single point with density of states (12 atoms, 320 k-points, 2,025-point k-mesh for the density of states, spin-polarised): 18 s on 16 vCPUs (AMD EPYC)."]}}